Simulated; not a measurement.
{"formula": "MgMnVS4", "space_group": "Imm2", "property": "magnetic ground state among collinear orders", "method": {"name": "r²SCAN", "program": "dft", "known_error": "On metals of V to Ni other than oxides and halides in our tests, it told rightly whether a magnet has a net moment or is an antiferromagnet in 82 of 96, made strong magnets' net moments 14% too large on average, and gave moments to 13 of 22 that have no magnetic order. Its competing phases and elements may have used any of our builds. Put on one zero, their energies agreed within 0.13 meV per atom in nine of ten, but about one magnetic run in fifty ended in another state."}, "notes": ["The moments are spins alone, and a site's is that within a sphere whose radius is about 0.4 of its atom's shortest bond.", "A label such as S1 counts that element's sites, in the structure's order.", "The polarisation is averaged over about 0.1 eV.", "Without a U, r²SCAN can turn an insulating sulfide or selenide with moments into a metal, as r²SCAN did GaV₄S₈ in our tests, though most such metals had no gap in HSE06 either.", "r²SCAN can give a metal moments that are too large, or that the real one lacks, and can choose the wrong order."], "caution": "Some of these results are doubtful; see the notes after them.", "values": {"magnetic_order": "ferromagnetic", "kind_of_order_is_decided_in_this_method": true, "net_moment_μB_per_formula_unit": 6.0, "magnetisation_T": 0.52, "site_moments_μB": {"Mn": 3.8, "V": 1.79, "S1": -0.07, "S2": -0.07, "S3": -0.05, "S4": -0.07}, "spin_polarisation_at_fermi_level_percent": 100, "whole_band_gap_of_the_insulating_spin_eV": 1.78, "list_of_orders": [{"order": "parallel spins", "energy_meV_per_magnetic_atom": 0}, {"order": "spins opposed in none of the V–V pairs at 3.27 Å, all of the Mn–Mn pairs at 3.55 Å, 1/4 of the Mn–V pairs at 3.65 Å and none of the V–V pairs at 3.80 Å", "energy_meV_per_magnetic_atom": 32}, {"order": "spins opposed in none of the V–V pairs at 3.27 Å, all of the Mn–Mn pairs at 3.55 Å, half of the Mn–V pairs at 3.65 Å and none of the V–V pairs at 3.80 Å", "energy_meV_per_magnetic_atom": 39}, {"order": "spins opposed in all of the V–V pairs at 3.27 Å, all of the Mn–Mn pairs at 3.55 Å, half of the Mn–V pairs at 3.65 Å and all of the V–V pairs at 3.80 Å", "energy_meV_per_magnetic_atom": 71}, {"order": "Mn opposed to V (spins opposed in none of the V–V pairs at 3.27 Å, none of the Mn–Mn pairs at 3.55 Å, all of the Mn–V pairs at 3.65 Å and none of the V–V pairs at 3.80 Å)", "energy_meV_per_magnetic_atom": 99}]}, "structure": {"cell": {"a": 7.072, "b": 7.233, "c": 10.5}, "sites": [["Mg", "2a", 0, 0, 0], ["Mg", "2b", 0, 0.5, 0.2517], ["Mn", "4d", 0, 0.2457, 0.6134], ["V", "4c", 0.2686, 0, 0.3696], ["S", "4c", 0.235, 0, 0.6028], ["S", "4c", 0.2761, 0, 0.1342], ["S", "4d", 0, 0.2199, 0.3777], ["S", "4d", 0, 0.2606, 0.8547]], "relaxed_in": "r²SCAN", "starting_structure": "a calculated one from the Alexandria database"}, "ground_state": {"method": "r²SCAN", "program": "dft", "energy_above_hull_meV_per_atom": 52}, "notes_on_the_results": {"notes": ["By their coarse meshes of k-points, the list's energies can be several meV off.", "This is the lowest state found from 12 collinear starts. The list's distances and energies, per Mn or V atom, are from rougher runs with fewer k-points, on the structure relaxed from parallel spins. With the two compared states relaxed and with the full k-points, the best other state (spins opposed in all of the V–V pairs at 3.27 Å, all of Mn–Mn at 3.55 Å, half of Mn–V at 3.65 Å and all of V–V at 3.80 Å) lies 18.1 meV per Mn or V atom higher. The list leaves out further states, from +42 up.", "The best other state, which lay at +71 meV per Mn or V atom in the rougher runs, has relaxed into a structure that differs from the ground state's by a strain of up to 2.8% and shifts of up to 0.15 Å. A start with parallel spins that is relaxed from there reaches no clearly lower form.", "It is a half-metal, with its gap in the minority spin."]}}